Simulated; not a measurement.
{"formula": "AgIBr", "space_group": "P-1", "property": "refractive index and optical absorption", "method": {"name": "r²SCAN+rVV10 by independent particles, moved to HSE06's gap, without excitons, local fields, phonons or spin–orbit coupling", "program": "dft", "known_error": "In our tests on 54 crystals with direct gaps over 1.2 eV, it missed the refractive index measured below the gap by 3% on average, while Abbe numbers were about a quarter too high, and absorption near the edge was often only half the measured."}, "notes": ["Local fields, which are strong in a molecule or a molecular ion, would lower the index most along its bonds, and can halve the birefringence. If p, d or f levels of I form a band edge, spin–orbit coupling mixes them, which can shrink the spread between polarisations.", "The onsets share the error of HSE06's gap. In our tests on 80 compounds of Cu or Ag, HSE06 missed the measured gap by 0.35 eV on average, and was usually too narrow.", "Coordinates of k are in the reciprocal axes of the conventional cell."], "caution": "The crystal's structure or ground state is in some doubt; see the notes after the results.", "structure": {"cell": {"a": 4.177, "b": 5.679, "c": 8.821, "alpha": 113.54, "beta": 99.59, "gamma": 100.65}, "sites": [["Ag", "2i", 0.2438, 0.2283, 0.4092], ["I", "2i", 0.4061, 0.8905, 0.1069], ["Br", "2i", 0.1344, 0.6603, 0.3577]], "relaxed_in": "r²SCAN+rVV10", "starting_structure": "a calculated one from the Open Quantum Materials Database"}, "values": {"refractive_index_at_long_wavelengths": 2.57, "electronic_permittivity": 7.1, "refractive_index_at_589_nm": 2.81, "refractive_index_at_589_nm_by_polarisation": {"at 47° from a": 2.15, "at 43° from b": 2.33, "at 26° from c": 3.93}, "birefringence_at_long_wavelengths": 1.513, "birefringence_at_589_nm": 1.779, "abbe_number": null, "onset_of_direct_absorption_at_1_per_μm_eV": 1.77, "onset_above_band_gap_eV": 0.17, "onset_of_direct_absorption_at_10_per_μm_eV": 1.84, "direct_absorption_at_589_nm_per_μm": 13, "efficiency_of_an_ideal_solar_cell_0.5_μm_thick_by_direct_absorption_percent": 24.2}, "ground_state": {"method": "r²SCAN+rVV10", "program": "dft", "energy_above_hull_meV_per_atom": null, "magnetic_order": "none"}, "notes_on_the_results": {"notes": ["Every transition is moved up by 0.66 eV, which makes the least direct gap 1.77 eV, as in HSE06. The band gap in HSE06 is 1.60 eV, and without phonons nothing is absorbed between the two.", "The transition across r²SCAN+rVV10's least direct gap, at the zone-boundary point k = (0, 0.5, 0), is allowed: its Kane energy 2|p|²/m is 2.45 eV, as a mean over polarisations.", "Some polarisation reaches 1 per μm at 1.77 eV, and at 2.30 eV all of them do, a spread of 0.53 eV. The first polarisation lies at 25° from c and the last at 38° from a, 89° apart.", "Up to 9 eV, the mean ε₂, smoothed by 0.1 eV, has peaks of 6.4 at 1.9 eV, 8.6 at 2.5 eV and 5.6 at 7.7 eV.", "Light of 589 nm lies above the direct gap, so the index there is the real part of a complex one, which we haven't tested and which can change fast with the wavelength. The mean index doesn't rise from 656 nm to 486, where it is 3.30 and 2.89, so it has no Abbe number.", "The mean indices, the absorption, its onsets and the efficiency are from n and k averaged over the three principal polarisations, whose permittivities are the eigenvalues of the complex tensor. The electronic permittivity is the mean of those eigenvalues in the static limit, and so needn't be the mean index squared. At 589 nm the three polarisations have indices of 2.15, 2.36 and 3.92, and coefficients 4πk/λ of 0.08, 1.3 and 36 per μm. The principal polarisations aren't all linear here, so their indices differ from those of linear ones, which give the birefringence. The onsets that are given for single polarisations are for linear ones, which needn't be these. Where the polarisations differ much, a real film or powder can be far from their mean, depending on its grains' size and orientation.", "Sunlight (AM1.5G) offers 25.5 mA/cm² above the band gap of 1.60 eV, of which a film 500 nm thick on a mirror, with no reflection at its front, absorbs 20.3 by direct transitions. With only the radiative loss of a perfect absorber with that gap, a film's efficiency would be 24.2%.", "The remaining notes are on the crystal's structure and ground state.", "The crystal's relaxation moved far from the starting structure.", "The crystal's strongest bonds, judged by their lengths, formed layers before its relaxation, and now form a three-dimensional network.", "At its size, the gap in r²SCAN+rVV10 is typically 20 to 40% too narrow, by our tests, and can be under half the real one."]}, "run_times": {"this_property": ["HSE06 single point with band energies (6 atoms, 105 k-points, bands at 13 k-points): 19 s on 16 vCPUs (AMD EPYC).", "r²SCAN+rVV10 single point with independent-particle optics (6 atoms, 105 k-points, 76 bands, k·p interpolation between the k-points): 87 s on 4 vCPUs (Intel Xeon).", "r²SCAN+rVV10 single point with independent-particle optics (6 atoms, 105 k-points, 1 k-point for the optics, 11 empty bands): 29 s on 4 vCPUs (Intel Xeon).", "Together these used 13 vCPU-minutes."]}}